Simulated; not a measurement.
{"formula": "Sr3Pd7Si2", "space_group": "R-3m", "property": "relaxed structure and formation energy", "method": {"name": "r²SCAN", "program": "dft", "known_error": "On alloys and other crystals with few anions or none in our tests, it missed measured formation enthalpies by 0.05 eV per atom and volumes by 1.5% on average. Its competing phases and elements may have used any of our builds. Put on one zero, their energies agreed within 0.13 meV per atom in nine of ten, but about one magnetic run in fifty ended in another state."}, "notes": ["A learned potential took the relaxation's first steps, and DFT finished it. No distortion of lower symmetry was looked for, except any that an order of spins or orbitals brings, so the crystal may be unstable against one.", "The hull is built from a list of measured and predicted phases of these elements, in the same method. Most of those were relaxed by a learned potential and then loosely by DFT, which in a few left the potential's cell as it was.", "In our tests the cohesive energies of 22 transition metals missed by 0.4 eV per atom on average, and a compound carries its elements' errors in proportion.", "The states at the Fermi level are averaged over about 0.1 eV.", "A label such as Sr1 counts that element's sites, in the structure's order.", "The formation energy is relative to fcc Sr (ferromagnetic in r²SCAN, unlike the real metal; the moments lower that metal by about 8 meV per Sr atom), fcc Pd (ferromagnetic in r²SCAN, unlike the real metal; the moments lower that metal by about 10 meV per Pd atom) and diamond Si.", "Our list of phases has no other structure of this formula, so none was compared."], "structure": {"cell": {"a": 5.74, "c": 24.381}, "sites": [["Sr", "3a", 0, 0, 0], ["Sr", "6c", 0, 0, 0.1424], ["Pd", "3b", 0, 0, 0.5], ["Pd", "18h", 0.1652, 0.8348, 0.4047], ["Si", "6c", 0, 0, 0.3318]], "relaxed_in": "r²SCAN", "before_relaxation": {"source": "a guess, made by putting other elements into another crystal's structure, and relaxing or resizing it with learned potentials", "space_group": "R-3m", "cell": {"a": 5.735, "c": 24.389}, "sites": [["Sr", "3a", 0, 0, 0], ["Sr", "6c", 0, 0, 0.1435], ["Pd", "3b", 0, 0, 0.5], ["Pd", "18h", 0.166, 0.834, 0.4054], ["Si", "6c", 0, 0, 0.332]]}}, "values": {"formation_energy_eV_per_atom": -0.747, "energy_above_hull_meV_per_atom": 5, "cohesive_energy_eV_per_atom": 4.37, "band_gap_eV": 0.0, "states_at_fermi_level_per_eV_per_atom": 0.39, "unenhanced_sommerfeld_coefficient_mJ_per_K2_per_mol_of_atoms": 0.92, "density_g_per_cm3": 7.62, "volume_Å3_per_atom": 19.32, "magnetic_order": "none", "dimensions_of_bonding": 3, "is_polar": false, "nearest_neighbours_Å": {"Pd–Si": 2.39, "Pd–Pd": 2.84, "Sr–Si": 3.31, "Sr–Pd": 3.35}, "neighbours": {"Sr1": "6 Si at 3.31 Å, 12 Pd at 3.36 Å and 2 Sr at 3.47 Å", "Sr2": "12 Pd (6 at 3.35, 3 at 3.36 and 3 at 3.37 Å) and 4 Sr (1 at 3.47 and 3 at 3.52 Å)", "Pd1": "6 Pd at 2.85 Å and 6 Sr at 3.37 Å [icosahedron]", "Pd2": "2 Si at 2.39 and 2.42 Å (87° apart), 5 Pd (2 at 2.84, 1 at 2.85 and 2 at 2.89 Å) and 5 Sr (2 at 3.35 and 3 at 3.36 Å)", "Si": "6 Pd (3 at 2.39 and 3 at 2.42 Å), 3 Sr at 3.31 Å and 3 Si at 3.31 Å"}, "lowest_mixture_of_other_formulas": [{"formula": "SrPd3Si", "space_group": "P4mm", "share_of_atoms": 0.694, "formation_energy_eV_per_atom": -0.775, "structure_is_by_analogy": true}, {"formula": "SrPd2", "space_group": "Fd-3m", "share_of_atoms": 0.167, "formation_energy_eV_per_atom": -0.661, "structure_is_from": "the Materials Project"}, {"formula": "Sr2Pd2Si", "space_group": "Fdd2", "share_of_atoms": 0.139, "formation_energy_eV_per_atom": -0.747, "structure_is_by_analogy": true}], "energy_above_that_mixture_meV_per_atom": 5}, "notes_on_the_results": {"notes": ["The relaxed crystal is itself among the listed phases, one built by analogy with a form of Sr₃Pd₇In₂.", "No lower state came from starting with parallel spins."]}, "run_times": {"relaxation_and_ground_state": ["The learned potential PET-MAD, first guess at the structure, which DFT may not use (12 atoms): 15 s on 4 vCPUs (AMD EPYC).", "r²SCAN single point, 5 runs (12 atoms): from 10 s (49 k-points, spin-polarised) to 21 s (392 k-points) on 4 vCPUs (AMD EPYC), summing to 81 s.", "r²SCAN relaxation (12 atoms, 196 k-points, 5 steps): 11 s on 16 vCPUs (AMD EPYC).", "r²SCAN single point with band energies (12 atoms, 196 k-points, bands at 151 k-points): 15 s on 16 vCPUs (AMD EPYC).", "Together these used 13 vCPU-minutes."]}}